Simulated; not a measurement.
{"formula": "Ag3MoCl7", "space_group": "Cm", "property": "relaxed structure and formation energy", "method": {"name": "r²SCAN+U+rVV10 (U = 2.7 eV on Mo)", "program": "dft", "known_error": "On oxides and halides with a U in our tests, it missed measured formation enthalpies by 0.03 eV per atom and volumes by 2% on average. Its competing phases and elements may have used any of our builds. Put on one zero, their energies agreed within 0.13 meV per atom in nine of ten, but about one magnetic run in fifty ended in another state."}, "notes": ["The hull is built from a list of measured and predicted phases of these elements, in the same method. Most of those were relaxed by a learned potential and then loosely by DFT, which in a few left the potential's cell as it was.", "The energies of the metals with a U, and of O₂, F₂ and Cl₂, each have a shift that is fitted to measured formation enthalpies.", "A label such as Ag1 counts that element's sites, in the structure's order.", "The formation energy is relative to fcc Ag, Mo's fitted energy and Cl₂'s fitted energy.", "Our list of phases has no other structure of this formula, so none was compared.", "r²SCAN+U+rVV10 can choose the wrong magnetic order, or give one to a crystal that really has none."], "caution": "Some of these results are doubtful; see the notes after them.", "values": {"formation_energy_eV_per_atom": -0.771, "energy_above_hull_meV_per_atom": 84, "band_gap_eV": 0.22, "gap_is_direct": false, "least_direct_gap_eV": 0.3, "density_g_per_cm3": 4.0, "volume_Å3_per_atom": 25.2, "magnetic_order": "ferromagnetic", "kind_of_order_is_decided_in_this_method": true, "net_moment_μB_per_formula_unit": 2.0, "dimensions_of_bonding": 3, "is_polar": true, "nearest_neighbours_Å": {"Mo–Cl": 2.34, "Ag–Cl": 2.48}, "neighbours": {"Ag1": "4 Cl (1 at 2.48, 2 at 2.67 and 1 at 2.68 Å) [AgCl₄, with angles of 86, 93, 126 and 127°]", "Ag2": "5 Cl at 2.51 to 2.76 Å [AgCl₅ square pyramid]", "Mo": "6 Cl at 2.34 to 2.48 Å [MoCl₆ octahedron, angles 86 to 97°]", "Cl1": "3 Ag (1 at 2.48 and 2 at 2.51 Å)", "Cl2 and Cl4": "1 Mo at 2.43 to 2.45 Å and 2 Ag at 2.63 to 2.73 Å", "Cl3": "1 Mo at 2.48 Å and 3 Ag (1 at 2.68 and 2 at 2.76 Å)", "Cl5": "1 Mo at 2.34 Å and 1 Ag at 2.62 Å (Mo–Cl–Ag 134°)"}, "shortest_distances_of_other_pairs_Å": {"Ag–Ag": 3.33, "Ag–Mo": 3.83}, "lowest_mixture_of_other_formulas": [{"formula": "Ag3Cl4", "space_group": "P-1", "share_of_atoms": 0.636, "formation_energy_eV_per_atom": -0.596, "structure_is_by_analogy": true}, {"formula": "MoCl3", "space_group": "C2/m", "share_of_atoms": 0.364, "formation_energy_eV_per_atom": -1.308, "structure_is_from": "the Materials Project"}], "energy_above_that_mixture_meV_per_atom": 84}, "structure": {"cell": {"a": 12.163, "b": 7.193, "c": 7.602, "beta": 123.52}, "sites": [["Ag", "2a", 0, 0, 0], ["Ag", "4b", 0.042, 0.2685, 0.4595], ["Mo", "2a", 0.645, 0, -0.0173], ["Cl", "2a", 0.1449, 0, 0.391], ["Cl", "2a", 0.5345, 0, 0.1693], ["Cl", "2a", 0.7361, 0, 0.7607], ["Cl", "4b", -0.0169, 0.2684, 0.7439], ["Cl", "4b", 0.2866, 0.2565, 0.1839]], "relaxed_in": "r²SCAN+U+rVV10 (U = 2.7 eV on Mo)", "before_relaxation": {"source": "a calculated one from the Alexandria database", "space_group": "Cm", "cell": {"a": 12.213, "b": 8.023, "c": 7.157, "beta": 116.88}, "sites": [["Ag", "2a", 0, 0, 0], ["Ag", "4b", 0.0446, 0.2486, 0.4837], ["Mo", "2a", 0.668, 0, 0.0511], ["Cl", "2a", 0.136, 0, 0.3927], ["Cl", "2a", 0.5465, 0, 0.2443], ["Cl", "2a", 0.76, 0, 0.8162], ["Cl", "4b", 0.0212, 0.2874, 0.8216], ["Cl", "4b", 0.2951, 0.2865, 0.2548]]}}, "notes_on_the_results": {"notes": ["DFT reaches this structure both by itself and after a learned potential has taken the relaxation's first steps. No distortion of lower symmetry was looked for, except any that an order of spins or orbitals brings, so the crystal may be unstable against one.", "The crystal's relaxation moved far from the starting structure.", "Through its 4 Cl, Ag1 shares corners with 6 Ag (Ag–Cl–Ag 98 to 136°) and 3 Mo. Through its 5 Cl, Ag2 shares edges with 1 Ag and 1 Mo, and corners with 4 Ag (Ag–Cl–Ag 98 to 136°) and 2 Mo. Through its 6 Cl, Mo shares edges with 2 Ag, and corners with 7 Ag.", "Occupations of the d shells' natural orbitals, out of 1 for each spin, with U = 2.7 eV on Mo: Mo, majority 0.98 × 2, 0.53, 0.43, 0.38 and minority 0.36, 0.34, 0.17, 0.14, 0.13.", "The electrons with a U may settle in several states, and this is the lowest that a search found in this cell.", "The band gap is indirect, from a point near k = (0, 0, 0.33) to the zone-boundary point k = (1, 0, 0). Both edges of the gap belong to the majority spin. The least direct gap within one spin lies at the zone-boundary point k = (1, 0, 0). Here k is in the reciprocal axes of the conventional cell.", "The gap in r²SCAN+U+rVV10 may be too narrow, but a U on Mo or W can also open a gap in a crystal that is really a metal."]}, "run_times": {"relaxation_and_ground_state": ["The learned potential PET-MAD, first guess at the structure, which DFT may not use (11 atoms): 8 s on 4 vCPUs (AMD EPYC).", "r²SCAN+U+rVV10 single point, 17 runs (11 atoms): from 12 s (48 k-points, light settings) to 60 s (36 k-points, spin-polarised) on 4 vCPUs (Intel Xeon), summing to 8.6 min.", "r²SCAN+U+rVV10 single point, 16 runs (spin-polarised): from 8 s (11 atoms, 4×4×4 k-mesh, light settings) to 3.3 min (44 atoms, 48 k-points) on 16 vCPUs, summing to 10 min.", "r²SCAN+U+rVV10 search for the lowest filling of the orbitals, 3 runs (11 atoms, 2×2×2 k-mesh, spin-polarised, light settings): 41 s to 3.6 min each on 4 vCPUs (Intel Xeon), summing to 6.6 min.", "r²SCAN+U+rVV10 relaxation, 3 runs (11 atoms, spin-polarised): from 15 s (30 k-points, 8 steps) to 24 s (4×4×4 k-mesh, 9 steps) on 16 vCPUs, summing to 54 s.", "r²SCAN+U+rVV10 single point with band energies, 3 runs (11 atoms, 192 k-points, spin-polarised): from 15 s (bands at 15 k-points) to 52 s (bands at 137 k-points) on 16 vCPUs, summing to 1.9 min.", "Together these used 4.4 vCPU-hours."]}}